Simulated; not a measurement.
{"formula": "Rb3Ce3PuS8", "space_group": "R-3m", "property": "orbital make-up of the electronic states", "method": {"name": "r²SCAN+rVV10, with Löwdin's projections of the states", "program": "our DFT code", "known_error": "In our tests on 61 crystals, our DFT code and VASP agreed within 0.05 eV on a centre and 1 point on a share nine times in ten, but another choice of orbitals often changes a share by 10 to 60% of itself, and typically moves a centre by 0.1 eV, or by 0.3 for an early metal's d and 0.7 for a metal's p."}, "notes": ["Our DFT code projects the states on free atoms' orbitals, made orthogonal by Löwdin's method, and our own script averages over energy, so counts and shares are approximate.", "A shell's centre is the mean energy of the middle 80% of its filled states, over all its element's atoms, and its marks are the means around their 10% and 90% points. Its count includes its share of the bonds, so a formally empty shell has one too.", "Energies are from the Fermi level, and states are counted down to −12 eV, or −17 for Rb 4p, Ce 5d, Pu 6d and S 3p. A shell may have gaps between its marks, so its centre is a mean and needn't be a level. Weight in a distant band can pull a mark far out, and the centre too.", "In reality the 5f states of Pu are much changed by spin–orbit coupling and by correlation, which are left out, so their figures are only a rough guide.", "Densities of states are of both spins, and are converged to about 5%, except beside narrow peaks and in dips. Those at the Fermi level are averaged over about 0.1 eV, so beside a steep edge they take in its tail.", "The empty d shell of Rb isn't projected on, though those of Ca, Sr and Ba are. So the other atoms' figures take in part of that weight, and can read up to about a fifth higher than they would beside one of those three.", "Most metals' empty p shells aren't projected on, so their neighbours' counts and shares take in part of that weight.", "The d shells of Ce and Pu are wide enough to take in part of the neighbours' states, so their weight in the filled states and at the Fermi level can be too high.", "These states are calculated without spin–orbit coupling, which would split Ce 4f and Rb 4p.", "The remaining notes are on the crystal's structure and ground state.", "r²SCAN leaves the 4f electron of trivalent Ce at the Fermi level, which can make an insulator a metal. A partly filled 4f shell has several states in r²SCAN, and a calculation can end in one that is up to 0.1 eV per atom above the lowest.", "A partly filled 5f shell has several states in r²SCAN, and a calculation can end in one that is up to 0.1 eV per atom above the lowest, with another gap and another ranking of the magnetic orders.", "r²SCAN+rVV10 can give a metal moments that are too large, or that the real one lacks, and can choose the wrong order."], "caution": "The crystal's structure or ground state is in some doubt; see the notes after the results.", "structure": {"cell": {"a": 8.329, "c": 22.984}, "sites": [["Rb", "9d", 0.5, 0, 0.5], ["Ce", "9e", 0.5, 0, 0], ["Pu", "3a", 0, 0, 0], ["S", "6c", 0, 0, 0.2676], ["S", "18h", 0.1638, 0.8362, 0.0632]], "relaxed_in": "r²SCAN+rVV10", "starting_structure": "a calculated one from the Alexandria database"}, "values": {"filled_shells": {"Rb 4p": {"electrons_per_atom": 6.0, "centre_eV": -11.31, "lower_mark_eV": -11.9, "upper_mark_eV": -11.1}, "Ce 5d": {"electrons_per_atom": 1.8, "centre_eV": null, "lower_mark_eV": null, "upper_mark_eV": -2.3}, "Ce 4f": {"electrons_per_atom": 1.1, "centre_eV": -0.59, "lower_mark_eV": -2.3, "upper_mark_eV": 0.0}, "Pu 6d": {"electrons_per_atom": 2.1, "centre_eV": null, "lower_mark_eV": null, "upper_mark_eV": -2.4}, "Pu 5f": {"electrons_per_atom": 5.2, "centre_eV": -0.98, "lower_mark_eV": -2.4, "upper_mark_eV": -0.1}, "S 3p": {"electrons_per_atom": 4.7, "centre_eV": -2.6, "lower_mark_eV": -3.5, "upper_mark_eV": -1.8}}, "states_at_the_fermi_level_per_eV_per_atom": 1.02, "mean_states_per_eV_per_atom_in_ranges_from_the_fermi_level": {"−1.5 to 0 eV": 0.31, "−0.3 to 0 eV": 0.65, "0 to 0.3 eV": 0.24, "0 to 1.5 eV": 0.9}, "shares_at_the_fermi_level_percent": {"Ce 4f": 75, "Pu 5f": 23, "S 3p": 2, "Ce 5d": 1}, "states_at_the_fermi_level_per_eV_per_atom_of_its_element": {"Ce 5d": 0.026, "Ce 4f": 3.81, "Pu 6d": 0.008, "Pu 5f": 3.48, "S 3p": 0.03}}, "ground_state": {"method": "r²SCAN+rVV10", "program": "our DFT code", "energy_above_hull_meV_per_atom": 13, "magnetic_order": "ferromagnetic", "kind_of_order_is_decided_in_this_method": false}, "notes_on_the_results": {"notes": ["Part of Ce 5d lies far down, among the s bands, which pull its lower mark down to −12.2 eV, and can pull its centre too, which comes out at −3.96 eV, so neither is given as a value.", "Part of Pu 6d lies far down, among the s bands, which pull its lower mark down to −12.4 eV, and can pull its centre too, which comes out at −4.81 eV, so neither is given as a value.", "Within 1.5 eV of the Fermi level the density of states, per eV and atom and averaged over about 0.1 eV, is highest (5.01) at the upper end of that range. Unaveraged, it is under 0.002, as in a gap or a very light band, from about +0.08 to +0.58 eV.", "The remaining notes are on the crystal's structure and ground state.", "The ground state's moments on plutonium are the spins alone, without the orbital moments that spin–orbit coupling brings. The real moments on plutonium, and their order, may be quite different, or they may vanish.", "The magnetic order is undecided, since the lowest states are too close to rank with confidence.", "The ground state's Fermi level lies less than 0.1 eV below a gap of about 0.5 eV, with 1 hole between them for every 15 atoms. r²SCAN puts the filled 5f levels of plutonium too high and the empty ones too low, which can close a gap, and then makes its magnetic order unreliable.", "A further run with spin–orbit coupling ended with markedly other moments than the ground state's, which may or may not be the coupling's doing."]}, "run_times": {"this_property": ["Our DFT code, r²SCAN+rVV10 single point with density of states (15 atoms, 5×5×5 k-mesh, 900-point k-mesh for the density of states, spin-polarised): 6.9 min on 16 vCPUs (Intel Xeon)."]}}